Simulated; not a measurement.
{"formula": "YAg2InO4", "space_group": "P-3m1", "property": "elastic stiffness", "method": {"name": "r²SCAN, from the stresses under strains of about 1% with the atoms relaxed, at 0 K", "program": "dft", "known_error": "In our tests of r²SCAN on semiconductors and insulators without moments, the bulk modulus was typically 6% from the measured one (167 crystals), and the shear modulus 4%, mostly too high (57)."}, "notes": ["The constants are the independent ones, in Voigt's notation, with x along a and y in the plane of a and b.", "The first three moduli are a polycrystal's, as Hill's means of Reuss's and Voigt's bounds, and they give the sound speeds and the Debye temperature. The hydrostatic bulk modulus is a single crystal's, in the limit of zero pressure. The minimum conductivity is Cahill's estimate of what vibrations alone would carry in the same solid fully disordered, at high temperature, and isn't the crystal's.", "An elastically stable crystal can still have unstable vibrations.", "The remaining notes are on the crystal's structure and ground state.", "r²SCAN puts Cu's and Ag's filled d levels too high, so such a compound's gap is typically 0.8 to 1.5 eV too narrow, and can close."], "caution": "Some of these results are doubtful; see the notes after them.", "structure": {"cell": {"a": 3.399, "c": 12.514}, "sites": [["Ag", "2d", "1/3", "2/3", 0.2523], ["Y", "1a", 0, 0, 0], ["In", "1b", 0, 0, 0.5], ["O", "2d", "1/3", "2/3", 0.0874], ["O", "2d", "1/3", "2/3", 0.4185]], "relaxed_in": "r²SCAN", "starting_structure": "a calculated one from the Open Quantum Materials Database"}, "values": {"bulk_modulus_GPa": 120, "shear_modulus_GPa": 30.1, "young_modulus_GPa": 83.4, "poisson_ratio": 0.38, "elastically_stable": true, "elastic_constants_GPa": {"C11": 175, "C12": 69.7, "C13": 82.7, "C33": 289, "C44": 9.5, "C14": -1.2}, "density_g_per_cm3": 6.41, "hydrostatic_bulk_modulus_GPa": 116, "bulk_modulus_bounds_GPa": [116, 123], "shear_modulus_bounds_GPa": [19.0, 41.2], "universal_anisotropy_index": 5.9, "bulk_over_shear_modulus": 3.97, "young_moduli_along_x_y_z_GPa": [137, 137, 233], "linear_compressibilities_along_x_y_z_per_TPa": [3.62, 3.62, 1.39], "longitudinal_sound_speed_km_per_s": 4.99, "transverse_sound_speed_km_per_s": 2.17, "mean_sound_speed_km_per_s": 2.45, "debye_temperature_K": 291, "minimum_lattice_thermal_conductivity_W_per_m_K": 0.83}, "ground_state": {"method": "r²SCAN", "program": "dft", "energy_above_hull_meV_per_atom": 20, "magnetic_order": "none"}, "notes_on_the_results": {"notes": ["The crystal is so anisotropic that its polycrystal's shear modulus, and what follows from that, is only a rough guide."]}, "run_times": {"this_property": ["r²SCAN relaxation in a fixed cell for the elastic constants, 4 runs (8 atoms, 225 k-points): from 9 s (3 steps) to 11 s (4 steps) on 16 vCPUs (AMD EPYC), summing to 39 s.", "r²SCAN relaxation in a fixed cell for the elastic constants (8 atoms, 225 k-points, 1 step): 10 s on 4 vCPUs (AMD EPYC).", "Together these used 11 vCPU-minutes."]}}